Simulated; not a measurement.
{"material": "amorphous SiO₂/largely crystalline HfO₂ with an oxide layer of 75% Cs and 25% Mg", "family": "dipole layers between amorphous silica and largely crystalline hafnia", "design": {"dopant": "Cs", "codopant": "Mg", "share": 25}, "added_cations_1e14_per_cm2": {"Cs": 5.44, "Mg": 1.81}, "method": "Learned potentials made this structure. NEP89 quenched the two films, and PET-MAD relaxed them, and then, with every mass set to 25 u, melted the middle of the stack at 5000 K, held it at 3200 K for 4.5 ps, cooled it to 1400 K in 9 ps and then to 100 K, and relaxed it. r²SCAN at 500 eV (PAW, Γ point, dipole correction) then relaxed it for up to 12 steps, towards 0.12 eV/Å. Atoms tagged 0 stayed where the potentials put them, and those tagged 2 moved as one body. The undoped stacks' and crystalline oxides' values were calculated beforehand in the DFT code, with the same PAW files. A threshold shift is the vacuum step of a blank, which is the same stack with a layer of HfO₂, less this stack's.", "check_against_measurements": "This method missed its check: for six elements, differences between mean shifts were 0.32 V off, where 0.25 was allowed and predicting no change gives 0.44. That supports a large change's direction, and not its size. The other quantities are unchecked. No measured shift was compared for Cs.", "limits": "There is no silicon channel, gate metal or fixed charge, and the layer was put at the interface by hand. The potentials have no explicit long-range electrostatics. PET-MAD's energies favour large dipoles more than r²SCAN's do, so it probably exaggerates differences between layers. The slab's free faces can set its gap. The melt's height is fixed by an assumed volume for each oxide, which the added thickness mostly repeats.", "note": "This is one small glass. Its step scatters from glass to glass by 0.6 to 1.2 V, depending on the layer, so only the mean of many is a prediction. A state's shares are as the DFT code divides it among the atoms, and another division would give other shares.", "zero_of_the_shifts": "The blank only adds HfO₂ to HfO₂, which should shift nothing, yet its vacuum step lies 0.26 ± 0.05 V from that of the stack with no layer, for an unknown cause. So the zero of these shifts is unsure by about that much, and those from the blank were mostly more negative than the measured ones.", "threshold_shift_of_all_cells_V": {"mean": -1.752, "standard_error": 0.116, "cells": 122, "mean_from_the_stack_with_no_layer": -1.481}, "r2SCAN": {"vacuum_step_hafnia_less_silica_eV": -0.479, "slab_gap_eV": 3.618, "highest_filled_state_shares": {"O": 0.93, "Si": 0.0, "Hf": 0.02, "Cs": 0.03, "Mg": 0.01}, "lowest_empty_state_shares": {"O": 0.51, "Si": 0.05, "Hf": 0.08, "Cs": 0.31, "Mg": 0.05}, "threshold_shift_V": -1.109, "largest_force_left_eV_per_angstrom": 0.097, "dopants": {"Cs": {"effective_coordination_number": 4.53, "oxygen_bond_angstrom": 3.004, "share_of_its_oxygens_on_Si": 0.4, "share_of_its_oxygens_on_Hf": 0.6}, "Mg": {"effective_coordination_number": 3.8, "oxygen_bond_angstrom": 1.998, "share_of_its_oxygens_on_Si": 0.5, "share_of_its_oxygens_on_Hf": 0.5}}, "Si_O_Si_bridges": 47, "oxygens_on_one_Si": 3, "O_O_bonds": 0}, "structure_from_the_learned_potentials": {"cell_angstrom": [10.5, 10.5, 30.0], "elements": "O Si O O Si O O O O O O O Si Si O O Si Si O O Si O O O O O O Si Si O Si Si O Si Si Si O Si O O O Si Si O O O O O Si Si O O Si Si O O O O O O Si O O O O Si O O O O Si O O O O Hf O O Hf O O O O O O O Hf O O O O O O Hf O O O O Hf O O O Hf Hf O O Hf Hf O O O O O O O O Hf O Hf O Hf Hf O Hf O Hf O Hf O Hf Hf O Hf O O Hf O Hf Hf O O Hf O Hf O O O Cs Cs Mg Cs Cs Cs Mg Cs O O", "tags": "1110101000100111000001001001111110110001010111110001001000010100101100101222221122111122212121221122121111222111111212221222212121112121222112111111111111111", "positions_angstrom": [[2.432, 5.285, 10.395], [1.965, 7.964, 11.829], [6.964, 3.682, 10.801], [10.174, 3.996, 5.269], [5.674, 1.316, 11.848], [6.128, 1.006, 5.747], [5.574, 1.256, 10.235], [4.032, 7.667, 8.371], [0.287, 7.834, 7.585], [8.171, 8.088, 7.935], [4.937, 0.007, 12.527], [9.475, 1.37, 5.661], [5.433, 10.312, 6.642], [2.985, 4.037, 9.508], [10.064, 8.905, 9.882], [9.172, 10.379, 11.762], [9.619, 8.668, 8.335], [2.504, 10.096, 6.903], [2.319, 4.42, 5.648], [2.261, 8.677, 6.101], [0.765, 8.012, 6.041], [6.022, 8.022, 12.23], [1.303, 0.606, 6.53], [10.314, 9.224, 5.43], [6.848, 6.995, 9.973], [5.412, 8.695, 6.324], [7.575, 3.194, 5.571], [2.03, 5.051, 11.986], [4.736, 8.99, 11.937], [4.381, 3.657, 10.192], [6.639, 6.614, 11.545], [8.433, 1.256, 11.293], [10.062, 4.042, 9.87], [4.936, 7.294, 7.066], [5.481, 3.955, 11.314], [0.49, 2.777, 10.661], [6.409, 2.52, 7.874], [6.594, 1.3, 8.935], [6.242, 6.45, 7.514], [1.827, 2.898, 9.635], [8.523, 5.543, 8.493], [0.042, 10.046, 10.964], [10.264, 0.127, 6.314], [8.031, 1.156, 9.703], [9.43, 2.506, 11.557], [3.384, 8.324, 12.6], [5.445, 5.525, 11.807], [8.031, 6.093, 12.127], [9.132, 2.937, 5.978], [0.816, 5.0, 5.902], [6.099, 10.469, 8.124], [2.208, 7.946, 10.244], [6.217, 2.586, 6.248], [9.75, 4.507, 8.367], [1.318, 6.57, 12.334], [9.269, 3.171, 7.582], [0.504, 5.069, 7.5], [4.152, 6.164, 6.19], [0.719, 6.55, 5.337], [4.449, 9.211, 10.368], [3.755, 4.588, 6.42], [3.104, 4.701, 13.049], [2.544, 9.824, 8.495], [3.454, 4.271, 7.984], [0.974, 9.251, 12.067], [7.463, 6.754, 8.506], [5.122, 2.731, 12.426], [7.211, 1.234, 12.343], [3.888, 0.28, 6.5], [4.923, 3.544, 5.922], [3.31, 8.684, 9.348], [9.679, 10.195, 7.777], [1.292, 2.284, 19.128], [2.786, 2.354, 22.711], [0.061, 2.346, 22.905], [4.191, 7.595, 23.201], [2.819, 0.597, 24.662], [8.07, 0.597, 24.662], [5.459, 4.151, 19.353], [0.167, 4.041, 17.48], [0.054, 5.842, 22.91], [8.064, 4.096, 24.676], [3.499, 0.65, 20.889], [9.363, 5.889, 19.134], [8.648, 8.847, 18.845], [1.065, 9.649, 19.672], [9.437, 4.092, 23.201], [2.814, 4.094, 24.671], [0.38, 0.591, 24.72], [1.67, 7.222, 20.136], [2.778, 5.84, 22.714], [6.748, 4.103, 20.876], [8.028, 5.84, 22.715], [7.953, 5.801, 20.634], [8.037, 2.356, 22.715], [0.061, 9.34, 22.902], [1.559, 4.334, 20.505], [4.028, 7.579, 21.109], [1.528, 2.345, 24.293], [8.067, 7.593, 24.666], [8.808, 6.038, 16.088], [5.626, 7.6, 24.731], [5.332, 7.519, 19.04], [2.171, 3.442, 17.324], [2.336, 1.967, 16.198], [9.256, 4.19, 21.114], [4.19, 4.096, 23.2], [6.779, 2.348, 24.298], [5.307, 9.345, 22.909], [10.417, 7.579, 17.468], [2.222, 5.168, 16.406], [6.404, 7.864, 17.391], [4.175, 5.863, 19.018], [4.101, 4.044, 21.054], [9.002, 2.394, 19.073], [0.376, 7.594, 24.726], [7.653, 2.12, 20.469], [5.63, 0.596, 24.723], [9.442, 7.591, 23.198], [5.623, 4.096, 24.729], [7.865, 9.449, 20.628], [4.196, 0.598, 23.197], [2.815, 7.593, 24.668], [6.774, 5.845, 24.301], [5.312, 2.349, 22.908], [10.341, 3.779, 19.43], [5.304, 5.848, 22.914], [10.49, 7.992, 19.421], [2.785, 9.344, 22.712], [2.908, 5.827, 20.644], [8.226, 6.98, 17.649], [3.724, 3.1, 18.711], [1.527, 9.341, 24.293], [4.002, 8.98, 18.893], [8.037, 9.344, 22.714], [2.757, 2.503, 20.45], [0.373, 4.092, 24.727], [9.447, 0.592, 23.195], [6.777, 9.345, 24.295], [9.053, 0.557, 21.105], [6.829, 5.655, 18.742], [1.523, 5.84, 24.297], [6.727, 7.626, 20.486], [2.828, 9.254, 20.468], [6.603, 0.387, 20.277], [0.941, 3.781, 11.93], [6.435, 2.61, 18.757], [7.994, 3.285, 16.267], [2.469, 1.784, 13.487], [8.639, 4.388, 11.318], [9.117, 8.044, 13.84], [4.993, 0.584, 17.334], [0.003, 0.413, 17.296], [0.36, 5.826, 16.641], [4.384, 6.282, 14.907], [0.639, 1.021, 10.586], [9.285, 7.616, 21.104]]}, "structure_after_r2SCAN": {"cell_angstrom": [10.5, 10.5, 30.0], "elements": "O Si O O Si O O O O O O O Si Si O O Si Si O O Si O O O O O O Si Si O Si Si O Si Si Si O Si O O O Si Si O O O O O Si Si O O Si Si O O O O O O Si O O O O Si O O O O Si O O O O Hf O O Hf O O O O O O O Hf O O O O O O Hf O O O O Hf O O O Hf Hf O O Hf Hf O O O O O O O O Hf O Hf O Hf Hf O Hf O Hf O Hf O Hf Hf O Hf O O Hf O Hf Hf O O Hf O Hf O O O Cs Cs Mg Cs Cs Cs Mg Cs O O", "tags": "1110101000100111000001001001111110110001010111110001001000010100101100101222221122111122212121221122121111222111111212221222212121112121222112111111111111111", "positions_angstrom": [[2.443, 5.282, 10.406], [1.967, 7.963, 11.831], [6.99, 3.705, 10.836], [10.174, 3.996, 5.269], [5.658, 1.328, 11.834], [6.128, 1.006, 5.747], [5.563, 1.276, 10.22], [4.032, 7.667, 8.371], [0.287, 7.834, 7.585], [8.171, 8.088, 7.935], [4.919, 0.024, 12.521], [9.475, 1.37, 5.661], [5.433, 10.312, 6.642], [3.009, 4.039, 9.52], [10.063, 8.904, 9.883], [9.168, 10.379, 11.764], [9.619, 8.668, 8.335], [2.504, 10.096, 6.903], [2.319, 4.42, 5.648], [2.261, 8.677, 6.101], [0.765, 8.012, 6.041], [6.034, 8.056, 12.218], [1.303, 0.606, 6.53], [10.314, 9.224, 5.43], [6.857, 6.996, 9.974], [5.412, 8.695, 6.324], [7.575, 3.194, 5.571], [2.036, 5.051, 11.993], [4.734, 9.004, 11.933], [4.424, 3.704, 10.182], [6.653, 6.642, 11.554], [8.432, 1.255, 11.286], [10.086, 4.032, 9.86], [4.936, 7.294, 7.066], [5.502, 3.984, 11.331], [0.508, 2.771, 10.678], [6.409, 2.52, 7.874], [6.594, 1.3, 8.935], [6.242, 6.45, 7.514], [1.861, 2.894, 9.67], [8.523, 5.543, 8.493], [0.038, 10.04, 10.972], [10.264, 0.127, 6.314], [8.031, 1.155, 9.695], [9.435, 2.501, 11.554], [3.387, 8.328, 12.595], [5.465, 5.552, 11.828], [8.053, 6.125, 12.133], [9.132, 2.937, 5.978], [0.816, 5.0, 5.902], [6.099, 10.469, 8.124], [2.208, 7.938, 10.244], [6.217, 2.586, 6.248], [9.75, 4.507, 8.367], [1.33, 6.566, 12.34], [9.269, 3.171, 7.582], [0.504, 5.069, 7.5], [4.152, 6.164, 6.19], [0.719, 6.55, 5.337], [4.444, 9.216, 10.364], [3.755, 4.588, 6.42], [3.115, 4.705, 13.053], [2.544, 9.824, 8.495], [3.454, 4.271, 7.984], [0.961, 9.234, 12.074], [7.463, 6.754, 8.506], [5.12, 2.745, 12.414], [7.197, 1.233, 12.315], [3.888, 0.28, 6.5], [4.923, 3.544, 5.922], [3.307, 8.684, 9.349], [9.679, 10.195, 7.777], [1.149, 2.267, 19.421], [2.638, 2.326, 23.031], [-0.088, 2.318, 23.225], [4.042, 7.568, 23.521], [2.67, 0.569, 24.982], [7.922, 0.57, 24.982], [5.321, 4.133, 19.691], [0.018, 4.034, 17.784], [-0.094, 5.814, 23.23], [7.916, 4.069, 24.996], [3.333, 0.619, 21.193], [9.218, 5.869, 19.434], [8.509, 8.826, 19.148], [0.936, 9.626, 19.947], [9.289, 4.065, 23.521], [2.666, 4.066, 24.991], [0.232, 0.563, 25.04], [1.507, 7.215, 20.533], [2.63, 5.812, 23.034], [6.6, 4.092, 21.212], [7.88, 5.812, 23.035], [7.818, 5.784, 20.952], [7.889, 2.328, 23.035], [-0.087, 9.313, 23.222], [1.42, 4.306, 20.809], [3.904, 7.544, 21.416], [1.38, 2.317, 24.613], [7.919, 7.566, 24.986], [8.655, 6.064, 16.385], [5.478, 7.572, 25.051], [5.173, 7.487, 19.374], [2.025, 3.424, 17.627], [2.184, 1.982, 16.459], [9.117, 4.162, 21.423], [4.042, 4.069, 23.52], [6.631, 2.32, 24.618], [5.159, 9.317, 23.229], [10.312, 7.567, 17.777], [2.088, 5.148, 16.682], [6.239, 7.85, 17.718], [4.015, 5.832, 19.332], [3.954, 4.014, 21.37], [8.862, 2.382, 19.388], [0.228, 7.566, 25.046], [7.525, 2.101, 20.802], [5.482, 0.569, 25.043], [9.294, 7.564, 23.518], [5.475, 4.069, 25.05], [7.736, 9.429, 20.95], [4.048, 0.571, 23.517], [2.667, 7.565, 24.988], [6.626, 5.818, 24.621], [5.163, 2.321, 23.228], [10.205, 3.765, 19.742], [5.156, 5.82, 23.234], [10.359, 7.965, 19.726], [2.637, 9.316, 23.032], [2.758, 5.805, 20.97], [8.074, 6.986, 17.964], [3.582, 3.073, 19.011], [1.379, 9.313, 24.613], [3.844, 8.95, 19.212], [7.889, 9.316, 23.034], [2.617, 2.477, 20.746], [0.225, 4.064, 25.047], [9.299, 0.565, 23.516], [6.629, 9.317, 24.615], [8.923, 0.534, 21.414], [6.68, 5.637, 19.06], [1.375, 5.813, 24.617], [6.595, 7.602, 20.794], [2.675, 9.219, 20.79], [6.471, 0.365, 20.612], [0.942, 3.784, 11.947], [6.283, 2.582, 19.105], [7.871, 3.283, 16.697], [2.485, 1.913, 13.729], [8.67, 4.414, 11.335], [9.128, 7.954, 14.017], [4.858, 0.551, 17.682], [-0.141, 0.381, 17.613], [0.223, 5.816, 16.971], [4.175, 6.267, 15.107], [0.649, 1.013, 10.596], [9.146, 7.592, 21.415]]}, "run_times": ["melt and quench of 2 cells with the learned potential PET-MAD, 64 runs (157 atoms): 2,923 to 5,324 s each on 4 vCPUs (AMD EPYC, Intel Xeon).", "r²SCAN relaxation, 126 runs (157 atoms): 111 to 1,093 s each on 16 vCPUs (AMD EPYC, Intel Xeon).", "HSE06 single point, 4 runs (157 atoms): 379 to 848 s each on 16 vCPUs (AMD EPYC, Intel Xeon)."]}